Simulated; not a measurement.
{"formula": "NiCr3(PO4)4", "space_group": "Pm", "property": "effective masses", "method": {"name": "r²SCAN+U without spin–orbit coupling or phonons, as the bare bands' conductivity masses, averaged over each edge's carriers at 300 K", "program": "The DFT code and BoltzTraP2 26.3.1"}, "notes": ["A carrier's mass is the harmonic mean over directions.", "The distance to the next band is the least at one k-point, among the states within 0.1 eV of the edge.", "The moments are held in their order, which a real crystal may have lost at 300 K. Another order, even of nearly the same energy, can halve or double a heavy mass.", "Values are capped at 50 mₑ. A heavier mass is only rough, and the interpolation's noise can make it far too light.", "These masses can depend strongly on the U, and with the same U two codes differed by a quarter in one of our tests. Real carriers in such a crystal may hop as small polarons, which are left out.", "The remaining notes are on the crystal's structure and ground state.", "In our tests on oxides, the gap in r²SCAN with a U missed measured ones by 0.5 eV on average, and was about as often too wide as too narrow.", "r²SCAN+U can choose the wrong magnetic order, or give one to a crystal that really has none."], "caution": "Some of these results are doubtful; see the notes after them.", "values": {"electron_mass_mₑ": 6.9, "electron_masses_by_direction_mₑ": {"along b": 2.8, "along [101]": 14, "at 26° from a": "over 50"}, "electron_density_of_states_mass_mₑ": 6.7, "effective_density_of_conduction_states_at_300_K_per_cm3": 4.3e+20, "distance_to_the_next_conduction_band_of_its_spin_eV": 2.06, "hole_mass_mₑ": 11, "hole_masses_by_direction_mₑ": {"along b": 8.4, "along c": 9.5, "along a": 24}, "hole_density_of_states_mass_mₑ": 12, "effective_density_of_valence_states_at_300_K_per_cm3": 1e+21, "distance_to_the_next_valence_band_of_its_spin_eV": 0.0}, "structure": {"cell": {"a": 4.692, "b": 5.639, "c": 9.756, "beta": 90.37}, "sites": [["Ni", "1a", 0.0305, 0, -0.0021], ["Cr", "1a", 0.4252, 0, 0.5012], ["Cr", "1b", 0.528, 0.5, 0.0453], ["Cr", "1b", 0.9223, 0.5, 0.5406], ["P", "1a", 0.5611, 0, 0.1843], ["P", "1a", 0.8638, 0, 0.6826], ["P", "1b", 0.0955, 0.5, 0.8627], ["P", "1b", 0.3586, 0.5, 0.359], ["O", "1a", 0.1809, 0, 0.6566], ["O", "1a", 0.2443, 0, 0.1679], ["O", "1a", 0.6506, 0, 0.3333], ["O", "1a", 0.7979, 0, 0.8318], ["O", "1b", 0.1462, 0.5, 0.7102], ["O", "1b", 0.2884, 0.5, 0.2074], ["O", "1b", 0.6769, 0.5, 0.3815], ["O", "1b", 0.7797, 0.5, 0.8922], ["O", "2c", 0.2574, 0.2942, 0.9389], ["O", "2c", 0.2071, 0.2897, 0.4364], ["O", "2c", 0.7047, 0.2154, 0.1058], ["O", "2c", 0.709, 0.2103, 0.6034]], "relaxed_in": "r²SCAN+U (U = 2.4 eV on Ni and 1 eV on Cr)", "starting_structure": "a calculated one from the Materials Project"}, "ground_state": {"method": "r²SCAN+U", "program": "dft", "energy_above_hull_meV_per_atom": 46, "magnetic_order": "antiferromagnetic"}, "notes_on_the_results": {"notes": ["Electrons: 2.79 mₑ along b, 13.6 along [101] and 970 at 26° from a, with a harmonic mean of 6.93. Their density-of-states mass, with all bands and valleys, is 6.66 mₑ. At the edge's own wavevector, the next band of its spin lies 2.36 eV higher. Among the states within 0.1 eV of the edge, that vertical distance falls to about 2.06 eV.", "HSE06 puts a band edge in another valley, so the masses may differ from these.", "The gap of these bands, 0.31 eV, is well under HSE06's, 1.34, but HSE06 can overstate the gaps of such compounds, so either may be the nearer.", "The real crystal may be a metal, without these band edges.", "The magnetic cell is twice as large as the crystal's primitive cell. That folds the bands, so the next band can be the same one, brought from another wavevector."], "on_the_method": {"known_error": "We have no test on magnets or on bands as narrow as its electrons' and holes', whose masses depend strongly on the functional and the U, and whose real carriers often hop as small polarons."}}, "run_times": {"this_property": ["r²SCAN+U single point with band energies, 8 runs (48 atoms, 80 k-points, spin-polarised): from 67 s (bands at 2 k-points) to 4.0 min (bands at 236 k-points) on 16 vCPUs (AMD EPYC), summing to 23 min.", "BoltzTraP2, band interpolation and Boltzmann transport (48 atoms, 16 bands, 267 irreducible k-points): 6 s on 4 vCPUs (AMD EPYC).", "Together these used 6.2 vCPU-hours."]}}